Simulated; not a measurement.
{"formula": "Na2Tl3OsO6", "space_group": "C2/m", "property": "electric field gradients and quadrupole couplings", "method": {"name": "r²SCAN", "program": "dft", "known_error": "These runs use the DFT code's usual PAW data, as the ground state did."}, "notes": ["The gradients are for atoms at rest. Vzz is the tensor's principal value of largest size. A coupling is the size of eQVzz/h, for the isotope's tabulated quadrupole moment Q (Stone, IAEA, INDC(NDS)-0833, 2021). A site's number counts its element's sites in the structure's order.", "Spin–orbit coupling is left out, which can move the gradients at and beside Tl and Os. In our tests it moved some heavy elements' by next to nothing, and Bi's in Bi₂Se₃ by over half.", "We haven't compared a gradient at Tl1, Tl2 and Os with measurement, so the known error doesn't cover it.", "The gradients are those of the magnetic state, whose order, uneven filling of the orbitals or slight distortion can give a site a gradient or an asymmetry that the structure's symmetry forbids. Where it makes a site's atoms differ, the largest is given. An NQR line leaves out the hyperfine field of that order, which would split it.", "The gradient at Os depends on how its open d shell is filled, which spin–orbit coupling, left out here, can change. In our tests on four salts of Fe with nearly degenerate d orbitals, the splittings were mostly 1.6 to 3 times too large.", "The remaining notes are on the crystal's structure and ground state.", "Without a U, r²SCAN can turn an insulating oxide or halide with moments into a metal.", "The magnetic orders were compared without spin–orbit coupling, which is strong on Os, and can change which is lowest.", "r²SCAN can give a metal moments that are too large, or that the real one lacks, and can choose the wrong order."], "caution": "Some of these results are doubtful; see the notes after them.", "structure": {"cell": {"a": 5.913, "b": 10.32, "c": 6.186, "beta": 105.23}, "sites": [["Na", "4g", 0, 0.1683, 0], ["Tl", "2c", 0, 0, 0.5], ["Tl", "4h", 0, 0.3309, 0.5], ["Os", "2b", 0, 0.5, 0], ["O", "4i", 0.3081, 0, 0.2146], ["O", "8j", 0.1915, 0.371, 0.1703]], "relaxed_in": "r²SCAN", "starting_structure": "a calculated one from the Alexandria database"}, "values": {"sites": {"Na": {"Vzz_1e21_V_per_m2": -1.13, "asymmetry": 0.83, "isotope": "23Na", "quadrupole_coupling_size_MHz": 2.84, "highest_NQR_line_MHz": 1.57}, "Tl1": {"Vzz_1e21_V_per_m2": 14.9, "asymmetry": 0.79}, "Tl2": {"Vzz_1e21_V_per_m2": 13.0, "asymmetry": 0.47}, "Os": {"Vzz_1e21_V_per_m2": 10.7, "asymmetry": 0.92, "Vzz_axis": "towards a neighbouring O", "isotope": "189Os", "quadrupole_coupling_size_MHz": 222, "highest_NQR_line_MHz": 126}, "O1": {"Vzz_1e21_V_per_m2": 4.68, "asymmetry": 0.34, "isotope": "17O", "quadrupole_coupling_size_MHz": 2.9, "highest_NQR_line_MHz": 0.851}, "O2": {"Vzz_1e21_V_per_m2": 1.51, "asymmetry": 0.63, "isotope": "17O", "quadrupole_coupling_size_MHz": 0.935, "highest_NQR_line_MHz": 0.263}}}, "ground_state": {"method": "r²SCAN", "program": "dft", "energy_above_hull_meV_per_atom": 13, "magnetic_order": "ferromagnetic"}, "notes_on_the_results": {"notes": ["By Löwdin's projections in the DFT code, Os's d orbitals hold 5.56 electrons, and dxy + dx²−y² − (dxz + dyz)/2 − dz² is −0.17, with z along the axis of Vzz. These counts move charge from anions to cations, so they compare only between sites with like neighbours, and to about 0.03 electron. A positive imbalance makes Vzz more positive, but uneven p orbitals, which aren't counted, often outweigh it.", "At Na, Tl1, Tl2, O1 and O2, a coarser mesh of k-points may change the gradient by up to a quarter, or by 0.04 × 10²¹ V/m² where it is small.", "Where the asymmetry is near 1, Vzz's sign and axis say little."]}, "run_times": {"this_property": ["r²SCAN single point with electric field gradients (12 atoms, 1,210 k-points, spin-polarised): 2.1 min on 16 vCPUs (Intel Xeon).", "r²SCAN single point with electric field gradients on a coarser k-mesh as a check (12 atoms, 525 k-points, spin-polarised): 41 s on 16 vCPUs (Intel Xeon).", "r²SCAN single point (12 atoms, 600 k-points, spin-polarised): 1.8 min on 16 vCPUs (Intel Xeon).", "Together these used 74 vCPU-minutes."]}}